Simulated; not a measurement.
{"formula": "LaCuOTe", "space_group": "P4/nmm", "property": "formation and cohesive energy", "units": {"formation energy": "eV per atom", "cohesive energy": "eV per atom"}, "notes": ["These energies are for 0 K, without zero-point motion, and without spin–orbit coupling unless their method names it.", "The starting structure is a calculated one from the Materials Project, with 8 atoms in the primitive cell.", "A method without structure_from relaxed the crystal itself. Its time sums all of its runs on this crystal, with any search of magnetic orders. A method with structure_from starts from that ground state, whose runs its time leaves out, and so does one with relaxed_again_from, which then relaxes the crystal by its own method. Runs on elements and free atoms, which many crystals share, are mostly left out too. Machines differ, so like runs' times can differ severalfold. K-points are counted before symmetry."], "calculated": {"the local density approximation": [{"method": "LDA", "program": "our DFT code", "notes": ["Its PAW files were made for PBE, and in tests two programs' LDA formation energies typically differed by 0.01 eV per atom, and by 0.02 in oxides."], "values": {"formation energy": -2.014}, "vCPU_hours": 0.042, "longest_run": "Our DFT code, LDA single point with band energies (8 atoms, 144 k-points, bands at 102 k-points): 8 s on 4 vCPUs (AMD EPYC)"}], "GGAs": [{"method": "BLYP", "program": "our DFT code", "values": {"formation energy": -1.939}, "vCPU_hours": 0.034, "longest_run": "Our DFT code, BLYP relaxation (8 atoms, 64 k-points, 7 steps): 8 s on 4 vCPUs (AMD EPYC)"}, {"method": "PBE", "program": "VASP 6.6.1", "values": {"formation energy": -1.885}}, {"method": "PBE", "program": "our DFT code", "values": {"formation energy": -1.879}, "vCPU_hours": 0.031, "longest_run": "Our DFT code, PBE single point (8 atoms, 64 k-points, spin-polarised): 7 s on 4 vCPUs (AMD EPYC)"}, {"method": "PBEsol", "program": "our DFT code", "values": {"formation energy": -1.909}, "vCPU_hours": 0.033, "longest_run": "Our DFT code, PBEsol single point (8 atoms, 64 k-points, spin-polarised): 7 s on 4 vCPUs (AMD EPYC)"}, {"method": "PBEsol", "program": "VASP 6.6.1", "values": {"formation energy": -1.916}}, {"method": "revPBE", "program": "our DFT code", "values": {"formation energy": -1.818}, "vCPU_hours": 0.034, "longest_run": "Our DFT code, revPBE relaxation (8 atoms, 64 k-points, 6 steps): 9 s on 4 vCPUs (AMD EPYC)"}, {"method": "RPBE", "program": "our DFT code", "values": {"formation energy": -1.808}, "vCPU_hours": 0.033, "longest_run": "Our DFT code, RPBE single point (8 atoms, 64 k-points, spin-polarised): 7 s on 4 vCPUs (AMD EPYC)"}], "GGAs with dispersion forces": [{"method": "BEEF-vdW", "program": "VASP 6.6.1", "values": {"formation energy": -1.906}}, {"method": "optB86b-vdW", "program": "VASP 6.6.1", "values": {"formation energy": -1.973}}, {"method": "optB88-vdW", "program": "VASP 6.6.1", "values": {"formation energy": -2.018}}, {"method": "PBE+D3", "program": "our DFT code", "values": {"formation energy": -1.902}, "vCPU_hours": 0.032, "longest_run": "Our DFT code, PBE+D3 single point (8 atoms, 64 k-points, spin-polarised): 6 s on 4 vCPUs (AMD EPYC)"}, {"method": "rev-vdW-DF2", "program": "VASP 6.6.1", "values": {"formation energy": -1.969}}, {"method": "revPBE+D3", "program": "our DFT code", "values": {"formation energy": -1.859}, "vCPU_hours": 0.036, "longest_run": "Our DFT code, revPBE+D3 single point (8 atoms, 64 k-points, spin-polarised): 7 s on 4 vCPUs (AMD EPYC)"}, {"method": "rVV10", "program": "VASP 6.6.1", "values": {"formation energy": -1.943}}, {"method": "vdW-DF-cx", "program": "VASP 6.6.1", "values": {"formation energy": -1.946}}, {"method": "vdW-DF2", "program": "VASP 6.6.1", "values": {"formation energy": -2.024}}, {"method": "vdW-DF3-opt2", "program": "VASP 6.6.1", "values": {"formation energy": -1.983}}], "meta-GGAs": [{"method": "LAK", "program": "VASP 6.6.1", "values": {"formation energy": -2.046}, "notes_on_the_results": {"notes": ["Its formation energy is from double hcp La (space group P6_3/mmc, antiferromagnetic in LAK, unlike the real metal), fcc Cu (space group Fm-3m), O₂ molecules and trigonal Te (space group P3_121)."]}}, {"method": "MS2", "program": "VASP 6.6.1", "values": {"formation energy": -1.949}}, {"method": "revTPSS", "program": "VASP 6.6.1", "notes": ["In our tests this functional took one or more elements, which it isn't run on, to energies that seem too low by over 0.1 eV per atom. A compound could do the same."], "values": {"formation energy": -1.894}}, {"method": "r²SCAN", "program": "our DFT code", "values": {"formation energy": -2.083, "cohesive energy": 5.32}, "vCPU_hours": 0.058, "longest_run": "Our DFT code, r²SCAN single point (8 atoms, 256 k-points): 14 s on 4 vCPUs (AMD EPYC)"}, {"method": "r²SCAN", "program": "VASP 6.6.1", "values": {"formation energy": -2.092, "cohesive energy": 5.32}}, {"method": "r²SCAN+D3", "program": "our DFT code", "values": {"formation energy": -2.096}, "vCPU_hours": 0.04, "longest_run": "Our DFT code, r²SCAN+D3 single point (8 atoms, 64 k-points, spin-polarised): 8 s on 4 vCPUs (AMD EPYC)"}, {"method": "r²SCAN+D4", "program": "our DFT code", "values": {"formation energy": -2.104}, "vCPU_hours": 0.038, "longest_run": "Our DFT code, r²SCAN+D4 relaxation (8 atoms, 64 k-points, 6 steps): 8 s on 4 vCPUs (AMD EPYC)"}, {"method": "r²SCAN+rVV10", "program": "our DFT code", "values": {"formation energy": -2.107, "cohesive energy": 5.54}, "vCPU_hours": 0.048, "longest_run": "Our DFT code, r²SCAN+rVV10 relaxation (8 atoms, 64 k-points, 6 steps): 9 s on 4 vCPUs (AMD EPYC)"}, {"method": "SCAN", "program": "VASP 6.6.1", "values": {"formation energy": -2.08}}, {"method": "r²SCAN+rVV10, corrected for spin–orbit coupling", "program": "our DFT code", "structure_from": "r²SCAN+rVV10", "spin_orbit_shift_from": {"formation energy": "r²SCAN+rVV10+SOC in our DFT code"}, "values": {"formation energy": -2.102}, "vCPU_hours": 0.12, "longest_run": "Our DFT code, r²SCAN+rVV10+SOC single point with band energies (8 atoms, 75 k-points, with a search for the band edges over many further k-points): 18 s on 16 vCPUs (Intel Xeon)"}, {"method": "r²SCAN, corrected for spin–orbit coupling", "program": "our DFT code", "structure_from": "r²SCAN", "spin_orbit_shift_from": {"formation energy": "r²SCAN+SOC in our DFT code"}, "values": {"formation energy": -2.078}, "vCPU_hours": 0.056, "longest_run": "Our DFT code, r²SCAN+SOC single point with band energies (8 atoms, 75 k-points, bands at 10 k-points): 14 s on 4 vCPUs (AMD EPYC)"}], "hybrid functionals": [{"method": "B3LYP", "program": "our DFT code", "values": {"formation energy": -2.132}, "vCPU_hours": 0.39, "longest_run": "Our DFT code, B3LYP relaxation (8 atoms, 36 k-points, 6 steps): 43 s on 16 vCPUs (Intel Xeon)"}, {"method": "HSE06", "program": "our DFT code", "values": {"formation energy": -2.078}, "vCPU_hours": 0.31, "longest_run": "Our DFT code, HSE06 single point with band energies (8 atoms, 64 k-points, bands at 2 k-points): 24 s on 16 vCPUs (Intel Xeon)"}, {"method": "HSE06+D3", "program": "our DFT code", "values": {"formation energy": -2.116}, "vCPU_hours": 0.33, "longest_run": "Our DFT code, HSE06 single point with band energies (8 atoms, 147 k-points, bands at 1 k-point): 43 s on 16 vCPUs (Intel Xeon)"}, {"method": "HSEsol", "program": "our DFT code", "values": {"formation energy": -2.11}, "vCPU_hours": 0.85, "longest_run": "Our DFT code, HSEsol relaxation (8 atoms, 36 k-points, 7 steps): 2.3 min on 16 vCPUs (Intel Xeon)"}, {"method": "PBE0", "program": "our DFT code", "values": {"formation energy": -2.109}, "vCPU_hours": 0.32, "longest_run": "Our DFT code, PBE0 relaxation (8 atoms, 36 k-points, 5 steps): 29 s on 16 vCPUs (AMD EPYC)"}, {"method": "r²SCAN0", "program": "our DFT code", "values": {"formation energy": -2.246}, "vCPU_hours": 0.36, "longest_run": "Our DFT code, r²SCAN0 single point with band energies (8 atoms, 64 k-points, bands at 2 k-points): 41 s on 16 vCPUs (Intel Xeon)"}, {"method": "r²SCANh", "program": "our DFT code", "values": {"formation energy": -2.151}, "vCPU_hours": 0.36, "longest_run": "Our DFT code, r²SCANh relaxation (8 atoms, 36 k-points, 4 steps): 44 s on 16 vCPUs (Intel Xeon)"}, {"method": "HSE06, corrected for spin–orbit coupling", "program": "our DFT code", "structure_from": "HSE06", "spin_orbit_shift_from": {"formation energy": "r²SCAN+SOC in our DFT code"}, "values": {"formation energy": -2.073}, "vCPU_hours": 0.48, "longest_run": "Our DFT code, HSE06+SOC single point (8 atoms, 32 k-points): 92 s on 16 vCPUs (Intel Xeon)"}]}, "without_a_value": [{"methods": ["AM05 in VASP"], "why": "It ran, and gave no value of this that we count. Its report says: Elemental O couldn't be calculated in AM05, so there is no formation energy."}, {"methods": ["r²SCAN in ABINIT"]}, {"methods": ["r²SCAN-L in VASP"], "why": "Our set-up doesn't run it."}, {"methods": ["OFR2 in VASP"], "why": "Our set-up doesn't run it."}]}